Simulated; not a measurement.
{"formula": "RbLa2CuS4", "space_group": "Cmcm", "property": "spin–orbit splittings at the band edges", "method": {"name": "r²SCAN with spin–orbit coupling", "program": "dft", "known_error": "In our tests on 11 semiconductors with no atom heavier than tellurium, r²SCAN's split-off energies were typically 5% under the measured ones (in Carrier and Wei, arXiv:cond-mat/0403409), while its gaps are usually too narrow, and its spin splittings have had only one test against measurement (Sakano et al., arXiv:1205.3005)."}, "notes": ["The bands, and so the gap, were made self-consistent with spin–orbit coupling, with no atom moved.", "The crystal has an inversion, which with time reversal keeps every level twofold, so no band's spins are split.", "Coordinates of k are in the reciprocal axes of the conventional cell.", "The remaining notes are on the crystal's structure and ground state.", "r²SCAN+rVV10 puts Cu's and Ag's filled d levels too high, so such a compound's gap is typically 0.6 to 1.1 eV too narrow, and can close."], "structure": {"cell": {"a": 4.146, "b": 14.274, "c": 14.105}, "sites": [["Rb", "4c", 0, 0.1042, 0.25], ["La", "8f", 0, 0.3654, 0.0604], ["Cu", "4c", 0, 0.8337, 0.25], ["S", "4a", 0, 0, 0], ["S", "4c", 0, 0.4225, 0.25], ["S", "8f", 0, 0.2607, 0.6154]], "relaxed_in": "r²SCAN+rVV10", "starting_structure": "a calculated one, made by putting other elements into a structure from the Materials Project or the Crystallography Open Database and relaxing it with the learned potential PET-OMat"}, "values": {"r²SCAN_gap_without_the_coupling_eV": 1.3, "r²SCAN_gap_with_the_coupling_eV": 1.27, "valence_top_at": "Γ", "conduction_bottom_at": "zone-boundary point k = (0, 1, 0)", "valence_spin_splitting_meV": 0, "valence_spin_splitting_coefficient_α_eV_Å": 0, "conduction_spin_splitting_meV": 0, "conduction_spin_splitting_coefficient_α_eV_Å": 0}, "ground_state": {"method": "r²SCAN+rVV10", "program": "dft", "energy_above_hull_meV_per_atom": 0, "magnetic_order": "none"}, "notes_on_the_results": {"notes": ["Without the coupling, neither edge is a threefold level that lies clear of the other bands, so no split-off energy is given."]}, "run_times": {"this_property": ["r²SCAN single point, 2 runs (16 atoms): 9 s (24 k-points) and 34 s (96 k-points) on 4 vCPUs (Intel Xeon).", "r²SCAN single point with band energies (16 atoms, 24 k-points, bands at 60 k-points): 14 s on 16 vCPUs (Intel Xeon).", "r²SCAN single point with band energies (16 atoms, 24 k-points, bands at 10 k-points): 21 s on 4 vCPUs (Intel Xeon).", "r²SCAN+SOC single point with band energies (16 atoms, 24 k-points, with a search for the band edges over many further k-points): 15 s on 16 vCPUs (Intel Xeon).", "Together these used 12 vCPU-minutes."]}}